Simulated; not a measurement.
{"formula": "SrPdPt2Ge2", "space_group": "P-3m1", "property": "relaxed structure and formation energy", "method": {"name": "r²SCAN", "program": "our DFT code", "known_error": "On alloys and other crystals with few anions or none in our tests, it missed measured formation enthalpies by 0.05 eV per atom and volumes by 1.5% on average. Its competing phases and elements may have used any of our builds. Put on one zero, their energies agreed within 0.13 meV per atom in nine of ten, but about one magnetic run in fifty ended in another state."}, "notes": ["A learned potential took the relaxation's first steps, and DFT finished it. No distortion of lower symmetry was looked for, except any that an order of spins or orbitals brings, so the crystal may be unstable against one.", "The values with spin–orbit coupling rest on a further run, with no atom moved. All the others leave it out. In our tests on six compounds, our DFT code and VASP differed by 0.01 eV per atom on average in the coupling's effect on the formation energy.", "The hull is built from a list of measured and predicted phases of these elements, in the same method. Most of those were relaxed by a learned potential and then loosely by DFT, which in a few left the potential's cell as it was.", "In our tests the cohesive energies of 22 transition metals missed by 0.4 eV per atom on average, and a compound carries its elements' errors in proportion.", "The states at the Fermi level are averaged over about 0.1 eV.", "The formation energy is relative to fcc Sr (ferromagnetic in r²SCAN, unlike the real metal; the moments lower that metal by about 8 meV per Sr atom), fcc Pd (ferromagnetic in r²SCAN, unlike the real metal; the moments lower that metal by about 10 meV per Pd atom), fcc Pt and diamond Ge.", "Our list of phases has no other structure of this formula, so none was compared."], "structure": {"cell": {"a": 4.303, "c": 7.23}, "sites": [["Sr", "1a", 0, 0, 0], ["Pd", "1b", 0, 0, 0.5], ["Pt", "2d", "1/3", "2/3", 0.3189], ["Ge", "2d", "1/3", "2/3", 0.6875]], "relaxed_in": "r²SCAN", "before_relaxation": {"source": "a calculated one from the Alexandria database", "space_group": "P-3m1", "cell": {"a": 4.357, "c": 7.192}, "sites": [["Sr", "1a", 0, 0, 0], ["Pd", "1b", 0, 0, 0.5], ["Pt", "2d", "1/3", "2/3", 0.3142], ["Ge", "2d", "1/3", "2/3", 0.6879]]}}, "values": {"formation_energy_eV_per_atom": -0.774, "energy_above_hull_meV_per_atom": 11, "cohesive_energy_eV_per_atom": 4.94, "band_gap_eV": 0.0, "states_at_fermi_level_per_eV_per_atom": 0.4, "unenhanced_sommerfeld_coefficient_mJ_per_K2_per_mol_of_atoms": 0.94, "density_g_per_cm3": 10.45, "volume_Å3_per_atom": 19.32, "magnetic_order": "none", "formation_energy_with_spin_orbit_eV_per_atom": -0.753, "band_gap_with_spin_orbit_eV": 0.0, "states_at_fermi_level_with_spin_orbit_per_eV_per_atom": 0.43, "dimensions_of_bonding": 3, "is_polar": false, "nearest_neighbours_Å": {"Pt–Ge": 2.48, "Pd–Pt": 2.81, "Sr–Ge": 3.36}, "neighbours": {"Sr": "6 Ge at 3.36 Å, 6 Pt at 3.39 Å and 2 Pd at 3.61 Å", "Pd": "6 Pt at 2.81 Å, 6 Ge at 2.83 Å and 2 Sr at 3.61 Å", "Pt": "4 Ge (3 at 2.48 and 1 at 2.66 Å), 3 Pd at 2.81 Å and 3 Sr at 3.39 Å", "Ge": "4 Pt (3 at 2.48 and 1 at 2.66 Å), 3 Pd at 2.83 Å and 3 Sr at 3.36 Å"}, "shortest_distances_of_other_pairs_Å": {"Pt–Pt": 3.61, "Ge–Ge": 3.68}, "lowest_mixture_of_other_formulas": [{"formula": "SrPt2Ge2", "space_group": "P2_1/c", "share_of_atoms": 0.625, "formation_energy_eV_per_atom": -0.858, "structure_is_by_analogy": true}, {"formula": "Pd2Ge", "space_group": "P-62m", "share_of_atoms": 0.25, "formation_energy_eV_per_atom": -0.522, "structure_is_from": "the Materials Project"}, {"formula": "SrPt2", "space_group": "Fd-3m", "share_of_atoms": 0.125, "formation_energy_eV_per_atom": -0.946, "structure_is_from": "the Materials Project"}], "energy_above_that_mixture_meV_per_atom": 11}, "notes_on_the_results": {"notes": ["No lower state came from starting with parallel or opposed spins."]}, "run_times": {"relaxation_and_ground_state": ["The learned potential PET-MAD, first guess at the structure, which DFT may not use (6 atoms): 15 s on 4 vCPUs (Intel Xeon).", "Our DFT code, r²SCAN single point, 9 runs: from 7 s (6 atoms, 384 k-points, light settings) to 19 s (12 atoms, 192 k-points, spin-polarised, light settings) on 4 vCPUs (AMD EPYC), summing to 99 s.", "Our DFT code, r²SCAN single point, 2 runs (12 atoms, spin-polarised, light settings): 12 s (256 k-points) and 16 s (160 k-points) on 16 vCPUs (AMD EPYC).", "Our DFT code, r²SCAN relaxation (6 atoms, 450 k-points, 5 steps): 16 s on 4 vCPUs (AMD EPYC).", "Our DFT code, r²SCAN single point with band energies (6 atoms, 450 k-points, bands at 237 k-points): 19 s on 4 vCPUs (AMD EPYC).", "Our DFT code, r²SCAN single point with density of states (6 atoms, 196 k-points, 1,568-point k-mesh for the density of states): 11 s on 4 vCPUs (AMD EPYC).", "Our DFT code, r²SCAN+SOC single point with density of states (6 atoms, 196 k-points, 1,568-point k-mesh for the density of states): 14 s on 16 vCPUs (AMD EPYC).", "Together these used 22 vCPU-minutes."]}}